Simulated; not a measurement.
{"formula": "BaSi(PO4)2", "space_group": "C2/m", "property": "infrared spectrum", "method": {"name": "r²SCAN, from the harmonic vibrations at Γ and the Born charges", "program": "dft", "known_error": "In our tests of r²SCAN on 200 measured infrared and Raman lines of 41 crystals, half of the frequencies were within 1.6% and nine in ten within 7%, soft ones worst, but no intensity was compared with a measurement."}, "notes": ["By symmetry, the optical modes are 9Ag + 6Bg, seen in Raman spectra alone; and 7Au + 11Bu, seen in infrared spectra alone.", "The lines are at their harmonic, transverse frequencies. Stability away from Γ wasn't calculated. Intensities are areas, averaged over directions and for a mole of the formula as it's written. A relative one has the largest as 100, and is null where symmetry forbids the line. Brackets give the direction of the field that is absorbed. Only the main shares of the kinetic energy are given. A line with no motion named may still stretch bonds.", "The remaining notes are on the crystal's structure and ground state.", "The gap in r²SCAN is typically 20 to 30% too narrow, by our tests."], "caution": "Some of these results are doubtful; see the notes after them.", "structure": {"cell": {"a": 7.902, "b": 4.974, "c": 7.658, "beta": 94.73}, "sites": [["Ba", "2a", 0, 0, 0], ["Si", "2c", 0, 0, 0.5], ["P", "4i", 0.3658, 0, 0.6909], ["O", "4i", 0.2171, 0, 0.5524], ["O", "4i", 0.3203, 0, 0.8793], ["O", "8j", 0.0233, 0.2478, 0.3348]], "relaxed_in": "r²SCAN", "starting_structure": "a calculated one from the Open Quantum Materials Database"}, "values": {"infrared_active_lines": 18, "strongest_line_cm-1": 1000, "its_intensity_km_per_mol": 1876, "total_intensity_km_per_mol": 9863, "highest_polar_longitudinal_frequency_cm-1": 1264, "lines": [{"frequency_cm-1": 89, "symmetry": "Bu (⊥ b)", "relative_intensity": 2, "raman_active": false, "kinetic_energy": "Ba 60%, O 22%"}, {"frequency_cm-1": 94, "symmetry": "Au (∥ b)", "relative_intensity": 4, "raman_active": false, "kinetic_energy": "Ba 61%, O 23%"}, {"frequency_cm-1": 116, "symmetry": "Bg", "relative_intensity": null, "raman_active": true, "kinetic_energy": "O 100%", "motion": "turns PO₄ groups"}, {"frequency_cm-1": 148, "symmetry": "Bu (⊥ b)", "relative_intensity": 10, "raman_active": false, "kinetic_energy": "Ba 59%, O 29%"}, {"frequency_cm-1": 204, "symmetry": "Ag", "relative_intensity": null, "raman_active": true, "kinetic_energy": "O 75%, P 25%", "motion": "shifts PO₄ groups"}, {"frequency_cm-1": 215, "symmetry": "Au (∥ b)", "relative_intensity": 2, "raman_active": false, "kinetic_energy": "O 97%", "motion": "turns PO₄ groups"}, {"frequency_cm-1": 217, "symmetry": "Bg", "relative_intensity": null, "raman_active": true, "kinetic_energy": "O 74%, P 26%", "motion": "shifts PO₄ groups"}, {"frequency_cm-1": 256, "symmetry": "Bu (⊥ b)", "relative_intensity": 6, "raman_active": false, "kinetic_energy": "O 92%", "motion": "turns PO₄ groups"}, {"frequency_cm-1": 256, "symmetry": "Ag", "relative_intensity": null, "raman_active": true, "kinetic_energy": "O 80%, P 20%", "motion": "shifts PO₄ groups"}, {"frequency_cm-1": 283, "symmetry": "Bg", "relative_intensity": null, "raman_active": true, "kinetic_energy": "O 99%", "motion": "turns PO₄ groups"}, {"frequency_cm-1": 305, "symmetry": "Au (∥ b)", "relative_intensity": 0, "raman_active": false, "kinetic_energy": "O 99%", "motion": "turns PO₄ groups"}, {"frequency_cm-1": 407, "symmetry": "Ag", "relative_intensity": null, "raman_active": true, "kinetic_energy": "O 73%, P 27%", "motion": "shifts PO₄ groups"}, {"frequency_cm-1": 432, "symmetry": "Au (∥ b)", "relative_intensity": 78, "raman_active": false, "kinetic_energy": "Si 49%, O 45%"}, {"frequency_cm-1": 433, "symmetry": "Bu (⊥ b)", "relative_intensity": 6, "raman_active": false, "kinetic_energy": "O 93%", "motion": "bends PO₄ groups"}, {"frequency_cm-1": 468, "symmetry": "Bu (⊥ b)", "relative_intensity": 43, "raman_active": false, "kinetic_energy": "Si 57%, O 32%"}, {"frequency_cm-1": 488, "symmetry": "Ag", "relative_intensity": null, "raman_active": true, "kinetic_energy": "O 99%", "motion": "bends PO₄ groups"}, {"frequency_cm-1": 491, "symmetry": "Au (∥ b)", "relative_intensity": 0, "raman_active": false, "kinetic_energy": "O 95%", "motion": "bends PO₄ groups"}, {"frequency_cm-1": 521, "symmetry": "Bg", "relative_intensity": null, "raman_active": true, "kinetic_energy": "O 98%", "motion": "bends PO₄ groups"}, {"frequency_cm-1": 542, "symmetry": "Bu (⊥ b)", "relative_intensity": 17, "raman_active": false, "kinetic_energy": "O 68%, P 29%", "motion": "bends PO₄ groups"}, {"frequency_cm-1": 559, "symmetry": "Ag", "relative_intensity": null, "raman_active": true, "kinetic_energy": "O 68%, P 32%", "motion": "bends PO₄ groups"}, {"frequency_cm-1": 584, "symmetry": "Bg", "relative_intensity": null, "raman_active": true, "kinetic_energy": "O 66%, P 34%", "motion": "bends PO₄ groups"}, {"frequency_cm-1": 607, "symmetry": "Bu (⊥ b)", "relative_intensity": 43, "raman_active": false, "kinetic_energy": "Si 74%, O 22%", "motion": "stretches Si–O"}, {"frequency_cm-1": 642, "symmetry": "Au (∥ b)", "relative_intensity": 2, "raman_active": false, "kinetic_energy": "O 44%, Si 29%, P 27%", "motion": "bends PO₄ groups"}, {"frequency_cm-1": 671, "symmetry": "Ag", "relative_intensity": null, "raman_active": true, "kinetic_energy": "O 83%, P 17%", "motion": "bends PO₄ groups"}, {"frequency_cm-1": 718, "symmetry": "Bu (⊥ b)", "relative_intensity": 22, "raman_active": false, "kinetic_energy": "O 46%, P 28%, Si 26%", "motion": "bends PO₄ groups"}, {"frequency_cm-1": 962, "symmetry": "Bg", "relative_intensity": null, "raman_active": true, "kinetic_energy": "O 63%, P 37%", "motion": "stretches P–O antisymmetrically"}, {"frequency_cm-1": 1000, "symmetry": "Au (∥ b)", "relative_intensity": 100, "raman_active": false, "kinetic_energy": "O 61%, P 38%", "motion": "stretches P–O antisymmetrically"}, {"frequency_cm-1": 1023, "symmetry": "Ag", "relative_intensity": null, "raman_active": true, "kinetic_energy": "O 74%, P 26%", "motion": "stretches P–O antisymmetrically"}, {"frequency_cm-1": 1033, "symmetry": "Bu (⊥ b)", "relative_intensity": 30, "raman_active": false, "kinetic_energy": "O 86%", "motion": "stretches P–O"}, {"frequency_cm-1": 1073, "symmetry": "Ag", "relative_intensity": null, "raman_active": true, "kinetic_energy": "O 85%", "motion": "stretches P–O"}, {"frequency_cm-1": 1073, "symmetry": "Bu (⊥ b)", "relative_intensity": 65, "raman_active": false, "kinetic_energy": "O 65%, P 33%", "motion": "stretches P–O antisymmetrically"}, {"frequency_cm-1": 1156, "symmetry": "Bu (⊥ b)", "relative_intensity": 95, "raman_active": false, "kinetic_energy": "O 72%, P 27%", "motion": "stretches P–O antisymmetrically"}, {"frequency_cm-1": 1214, "symmetry": "Ag", "relative_intensity": null, "raman_active": true, "kinetic_energy": "O 63%, P 37%", "motion": "stretches P–O antisymmetrically"}]}, "ground_state": {"method": "r²SCAN", "program": "dft", "energy_above_hull_meV_per_atom": 0, "magnetic_order": "none"}, "notes_on_the_results": {"notes": ["The second strongest line, at 1156 cm⁻¹, is 95% as strong as the strongest, so a small error could make them change places.", "The Born charges, as means over directions and each element's atoms, are 2.71 for Ba, 4.30 for Si, 3.57 for P and −1.77 for O."]}, "run_times": {"this_property": ["r²SCAN DFPT Γ-point phonons, permittivity and Born charges with their ground state (12 atoms, 64 k-points, 64-point k-mesh for the density and further k-points of its own for the field's response): 18 s on 16 vCPUs (AMD EPYC)."]}}